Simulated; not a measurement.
{"formula": "C8H12N6O4", "space_group": "P2_1/c", "property": "spin–orbit splittings at the band edges", "method": {"name": "r²SCAN with spin–orbit coupling", "program": "dft", "known_error": "In our tests on 11 semiconductors with no atom heavier than tellurium, r²SCAN's split-off energies were typically 5% under the measured ones (in Carrier and Wei, arXiv:cond-mat/0403409), while its gaps are usually too narrow, and its spin splittings have had only one test against measurement (Sakano et al., arXiv:1205.3005)."}, "notes": ["The bands, and so the gap, were made self-consistent with spin–orbit coupling, with no atom moved.", "The crystal has an inversion, which with time reversal keeps every level twofold, so no band's spins are split.", "Coordinates of k are in the reciprocal axes of the conventional cell.", "The remaining notes are on the crystal's structure and ground state.", "In a crystal of molecules, the gap in r²SCAN+rVV10 was typically 35 to 45% narrower than by G₀W₀ in our tests."], "values": {"r²SCAN_gap_without_the_coupling_eV": 5.36, "r²SCAN_gap_with_the_coupling_eV": 5.36, "valence_top_at": "zone-boundary point k = (0.5, 0, 0)", "conduction_bottom_at": "zone-boundary point k = (0.5, 0, 0)", "valence_spin_splitting_meV": 0, "valence_spin_splitting_coefficient_α_eV_Å": 0, "conduction_spin_splitting_meV": 0, "conduction_spin_splitting_coefficient_α_eV_Å": 0}, "structure": {"cell": {"a": 5.177, "b": 17.932, "c": 6.366, "beta": 110.11}, "sites": [["C", "4e", 0.1173, 0.2103, 0.1494], ["C", "4e", 0.1312, 0.0095, 0.5947], ["C", "4e", 0.2099, 0.6366, 0.5167], ["C", "4e", 0.3496, 0.5494, 0.1346], ["H", "4e", 0.0921, 0.0174, 0.7518], ["H", "4e", 0.1494, 0.6949, 0.9434], ["H", "4e", 0.2176, 0.0625, 0.5645], ["H", "4e", 0.3141, 0.2349, 0.2437], ["H", "4e", 0.2764, 0.0756, 0.1752], ["H", "4e", 0.3211, 0.5861, 0.5833], ["O", "4e", 0.3154, 0.6091, 0.0351], ["O", "4e", 0.4162, 0.0307, 0.2116], ["N", "4e", 0.0636, 0.1383, 0.1037], ["N", "4e", 0.1145, 0.7488, 0.4392], ["N", "4e", 0.3264, 0.7029, 0.5462]], "relaxed_in": "r²SCAN+rVV10", "starting_structure": "a measured one from the Crystallography Open Database"}, "ground_state": {"method": "r²SCAN+rVV10", "program": "dft", "energy_above_hull_meV_per_atom": 192, "magnetic_order": "none"}, "notes_on_the_results": {"notes": ["Without the coupling, neither edge is a threefold level that lies clear of the other bands, so no split-off energy is given."]}, "run_times": {"this_property": ["r²SCAN single point, 2 runs (60 atoms): 10 s (20 k-points) and 17 s (84 k-points) on 16 vCPUs (Intel Xeon).", "r²SCAN single point with band energies, 2 runs (60 atoms, 20 k-points): 17 s (bands at 21 k-points) and 23 s (bands at 53 k-points) on 16 vCPUs (Intel Xeon).", "r²SCAN+SOC single point with band energies (60 atoms, 20 k-points, with a search for the band edges over many further k-points): 13 s on 16 vCPUs (AMD EPYC).", "Together these used 21 vCPU-minutes."]}}